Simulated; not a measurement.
{"formula": "WSe2", "space_group": "R3m", "property": "point defect", "of": {"defect": "Nb on W's site"}, "method": {"name": "r²SCAN+rVV10 supercell at one k-point, searched from several starting structures in PBEsol, corrected for its size, and set against HSE06's band edges", "program": "VASP 6.6.1, with our DFT code for the band edges and the permittivity, and pydefect 0.10.1 for the correction", "known_error": "Twenty-four acceptors' levels were 0.26 eV from measured ones on average, and mostly too deep; formation energies were 0.5 eV off for Schottky and Frenkel pairs, nearly all in halides, and a like calculation of neutral oxygen vacancies was 0.8 eV off."}, "notes": ["Charges from +2 to −1 were calculated, in a supercell of 48 atoms whose images lie 10.1 Å apart. There, at one mean-value k-point, away from Γ, VASP relaxed twelve defect structures with PBEsol, and then, with r²SCAN+rVV10, the best at each charge that the defect held. A relaxation stops, often at its first step in the second functional, once it is predicted to gain under 4 meV more in the first or 8 meV in the second, and that gain is counted. One that runs out of steps may have up to 50 meV left. The size correction (after Kumagai and Oba) uses a static permittivity of 6.3 to 14.6 by axis.", "Where Nb has a partly filled d or f shell, its levels are less sure, since r²SCAN misplaces such a shell.", "Each charge's spin was chosen at a k-point that splits degenerate levels, and in PBEsol unless another came close there, so a higher one may be the true one. Only the nearest neighbours are listed, so longer bonds may be left out.", "The remaining notes are on the crystal's structure and ground state.", "The gap in r²SCAN+rVV10 is typically 20 to 30% too narrow, by our tests.", "With spin–orbit coupling a gap in r²SCAN+rVV10 is usually too narrow, so it needn't be nearer the real one than the gap without."], "caution": "Some of these results are doubtful; see the notes after them.", "values": {"host_band_gap_eV": 1.54, "stable_charges": [0, -1], "transition_levels": [{"charges": "0/-1", "above_valence_band_eV": 0.09, "below_conduction_band_eV": 1.45, "kind": "shallow acceptor"}], "formation_energy_with_fermi_level_at_valence_band_top_eV": {"0": 0.23, "-1": 0.32}, "formation_energy_with_fermi_level_in_mid_gap_eV": -0.45, "growth_for_these_energies": {"favours_the_defect": "most", "chemical_potentials_from_elements_at_0_K_eV": {"Nb": -1.6, "W": -0.41}, "in_equilibrium_with": ["solid NbSe₂ from the Materials Project"]}}, "structure": {"cell": {"a": 3.302, "c": 19.741}, "sites": [["W", "3a", 0, 0, 0], ["Se", "3a", 0, 0, 0.2491], ["Se", "3a", 0, 0, 0.4177]], "relaxed_in": "r²SCAN+rVV10", "starting_structure": "a calculated one from the Alexandria database"}, "ground_state": {"method": "r²SCAN+rVV10", "program": "our DFT code", "energy_above_hull_meV_per_atom": 0, "magnetic_order": "none"}, "notes_on_the_results": {"notes": ["Aligned by the mean electrostatic potential, HSE06's valence-band top lies 0.18 eV below r²SCAN+rVV10's, and its conduction-band bottom 0.20 eV above r²SCAN+rVV10's, whose gap is 1.16 eV with the supercell's settings. These values leave out spin–orbit coupling, which narrows the ground state's gap by 0.15 eV. Unless it is said below, a deep level stays put while those edges move, so its depth changes by that edge's shift.", "The level (0/−1) is shallow: no deeper state of its hole was found by a search that began in PBEsol, and a hydrogen-like model with a calculated band mass of 0.84 free-electron masses binds it by roughly 0.094 eV.", "At a charge of −1, it has 6 Se at 2.58 Å, where W had 6 Se at 2.53 Å.", "With the Fermi level at the valence-band top, the formation energy is 0.91 eV at a charge of +1. By these runs that charge is never stable, and in a larger cell the defect may not keep it.", "With the Fermi level less than 1.22 eV below the conduction-band bottom its energy is below zero, so it would form until it had pushed the Fermi level back."]}, "run_times": {"this_property": ["Our DFT code, r²SCAN single point, 2 runs (3 atoms): 5 s (196 k-points) and 8 s (722 k-points) on 4 vCPUs (AMD EPYC).", "Our DFT code, r²SCAN single point with band energies, 4 runs (3 atoms): from 5 s (196 k-points, bands at 26 k-points) to 8 s (196 k-points, bands at 112 k-points) on 4 vCPUs (AMD EPYC), summing to 24 s.", "Our DFT code, HSE06 single point with band energies (3 atoms, 256 k-points, bands at 4 k-points): 21 s on 16 vCPUs (AMD EPYC).", "Our DFT code, r²SCAN DFPT Γ-point phonons, permittivity and Born charges with their ground state (3 atoms, 256 k-points, further k-points of its own for the field's response): 15 s on 4 vCPUs (AMD EPYC).", "pydefect, finite-size charge corrections, 13 runs: 2 to 3 s each on 4 vCPUs, summing to 28 s.", "Its runs, timed or not, include those on the perfect crystal, and any on an element, but not those behind its hull of competing phases."]}}